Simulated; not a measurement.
{"formula": "TlCuGaF6", "space_group": "C2", "property": "Bader charges", "method": {"name": "r²SCAN+U (U = 3 eV on Cu), with Bader's analysis of the density", "program": "our DFT code", "known_error": "In our tests on over 100 crystals, our DFT code's and VASP's mean charges of an element differed by 0.01 e in the median, and by about 0.3 e at most, in perchlorates, where our DFT code's match a calculation with all the electrons."}, "notes": ["A Bader charge is not an oxidation state: in a salt it's usually smaller, and in an alloy it also counts how the atoms share the space.", "Our own script averages the atoms' charges, and gives any maximum of the density on a bond between two like atoms of a non-metal or metalloid to those atoms.", "The values leave out spin–orbit coupling.", "The remaining notes are on the crystal's structure and ground state.", "In our tests on five chlorides and bromides, the gap in r²SCAN with a U was up to 1.5 eV too narrow. We have tested no fluoride, whose gap may be several eV too narrow.", "r²SCAN+U can choose the wrong magnetic order, or give one to a crystal that really has none.", "Where Cu is beyond divalent, the gap and the moments can be false: r²SCAN with a U gave both to LaCuO₃, whose films are paramagnetic metals (Wang et al., arXiv:2504.07369, 2025)."], "caution": "The crystal's structure or ground state is in some doubt; see the notes after the results.", "structure": {"cell": {"a": 5.4, "b": 8.862, "c": 6.056, "beta": 91.6}, "sites": [["Tl", "2a", 0, 0, 0], ["Cu", "2b", 0, 0.672, 0.5], ["Ga", "2b", 0, 0.3351, 0.5], ["F", "4c", 0.1175, 0.5031, 0.6764], ["F", "4c", 0.1569, 0.2012, 0.6943], ["F", "4c", 0.1971, 0.8222, 0.6594]], "relaxed_in": "r²SCAN+U (U = 3 eV on Cu)", "starting_structure": "a calculated one from the Alexandria database"}, "values": {"mean_charges_e": {"Tl": 0.94, "Cu": 1.44, "Ga": 2.18, "F": -0.76}, "mean_basin_volumes_Å3": {"Tl": 31.9, "Cu": 9.2, "Ga": 6.6, "F": 15.1}}, "ground_state": {"method": "r²SCAN+U", "program": "our DFT code", "energy_above_hull_meV_per_atom": 26, "magnetic_order": "ferromagnetic", "kind_of_order_is_decided_in_this_method": false}, "notes_on_the_results": {"notes": ["The basins leave out 4% of the cell, where the density is under 0.001 electrons per bohr³.", "The remaining notes are on the crystal's structure and ground state.", "The magnetic order is undecided, since the lowest states are too close to rank with confidence."]}, "run_times": {"this_property": ["Our DFT code, r²SCAN+U single point with Bader charges (9 atoms, 294 k-points, spin-polarised): 52 s on 16 vCPUs (Intel Xeon)."]}}